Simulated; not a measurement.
{"formula": "Cs2MgH4", "space_group": "I4/mmm", "property": "infrared spectrum", "method": {"name": "r²SCAN, from the harmonic vibrations at Γ and the Born charges", "program": "dft", "known_error": "In our tests of r²SCAN on 200 measured infrared and Raman lines of 41 crystals, half of the frequencies were within 1.6% and nine in ten within 7%, soft ones worst, but no intensity was compared with a measurement."}, "notes": ["By symmetry, the optical modes are 2A1g + 2Eg, seen in Raman spectra alone; 3A2u + 4Eu, seen in infrared spectra alone; and B2u, seen in neither.", "Only a few kinds of bond are examined in naming a mode's motion, so it may also stretch others.", "The lines are at their harmonic, transverse frequencies. Stability away from Γ wasn't calculated. Intensities are areas, averaged over directions and for a mole of the formula as it's written. A relative one has the largest as 100, and is null where symmetry forbids the line. Brackets give the direction of the field that is absorbed. Only the main shares of the kinetic energy are given.", "The remaining notes are on the crystal's structure and ground state.", "The measured crystal that matches it was made under high pressure, and may be only metastable at normal pressure.", "The gap in r²SCAN is typically 20 to 30% too narrow, by our tests."], "values": {"infrared_active_lines": 7, "strongest_line_cm-1": 500, "its_intensity_km_per_mol": 9203, "total_intensity_km_per_mol": 12787, "highest_polar_longitudinal_frequency_cm-1": 1101, "lines": [{"frequency_cm-1": 61, "symmetry": "Eg", "relative_intensity": null, "raman_active": true, "kinetic_energy": "Cs 100%"}, {"frequency_cm-1": 80, "symmetry": "A1g", "relative_intensity": null, "raman_active": true, "kinetic_energy": "Cs 100%"}, {"frequency_cm-1": 151, "symmetry": "Eu (⊥ c)", "relative_intensity": 0, "raman_active": false, "kinetic_energy": "Mg 90%"}, {"frequency_cm-1": 183, "symmetry": "A2u (∥ c)", "relative_intensity": 1, "raman_active": false, "kinetic_energy": "Mg 82%"}, {"frequency_cm-1": 500, "symmetry": "Eu (⊥ c)", "relative_intensity": 100, "raman_active": false, "kinetic_energy": "H 98%", "motion": "stretches Mg–H"}, {"frequency_cm-1": 649, "symmetry": "Eu (⊥ c)", "relative_intensity": 0, "raman_active": false, "kinetic_energy": "H 100%"}, {"frequency_cm-1": 654, "symmetry": "Eg", "relative_intensity": null, "raman_active": true, "kinetic_energy": "H 100%"}, {"frequency_cm-1": 728, "symmetry": "B2u", "relative_intensity": null, "raman_active": false, "kinetic_energy": "H 100%"}, {"frequency_cm-1": 785, "symmetry": "A2u (∥ c)", "relative_intensity": 27, "raman_active": false, "kinetic_energy": "H 92%"}, {"frequency_cm-1": 914, "symmetry": "Eu (⊥ c)", "relative_intensity": 0, "raman_active": false, "kinetic_energy": "H 100%", "motion": "stretches Mg–H"}, {"frequency_cm-1": 1014, "symmetry": "A2u (∥ c)", "relative_intensity": 9, "raman_active": false, "kinetic_energy": "H 98%", "motion": "stretches Mg–H"}, {"frequency_cm-1": 1051, "symmetry": "A1g", "relative_intensity": null, "raman_active": true, "kinetic_energy": "H 100%", "motion": "stretches Mg–H"}]}, "structure": {"cell": {"a": 4.291, "c": 14.844}, "sites": [["Cs", "4e", 0, 0, 0.3535], ["Mg", "2a", 0, 0, 0], ["H", "4c", 0, 0.5, 0], ["H", "4e", 0, 0, 0.1305]], "relaxed_in": "r²SCAN", "starting_structure": "a measured one, of the deuterated compound, from the Crystallography Open Database"}, "ground_state": {"method": "r²SCAN", "program": "dft", "energy_above_hull_meV_per_atom": 6, "magnetic_order": "none"}, "notes_on_the_results": {"notes": ["The Born charges, as means over directions and each element's atoms, are 1.12 for Cs, 1.85 for Mg and −1.02 for H."]}, "run_times": {"this_property": ["r²SCAN DFPT Γ-point phonons, permittivity and Born charges with their ground state (7 atoms, 64 k-points, further k-points of its own for the field's response): 32 s on 4 vCPUs (Intel Xeon)."]}}